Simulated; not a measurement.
{"formula": "K2SrI2Cl2", "space_group": "I4/mmm", "property": "spin–orbit splittings at the band edges", "method": {"name": "r²SCAN with spin–orbit coupling", "program": "dft", "known_error": "In our tests on 11 semiconductors with no atom heavier than tellurium, r²SCAN's split-off energies were typically 5% under the measured ones (in Carrier and Wei, arXiv:cond-mat/0403409), while its gaps are usually too narrow, and its spin splittings have had only one test against measurement (Sakano et al., arXiv:1205.3005)."}, "notes": ["The bands, and so the gap, were made self-consistent with spin–orbit coupling, with no atom moved.", "The crystal has an inversion, which with time reversal keeps every level twofold, so no band's spins are split.", "The remaining notes are on the crystal's structure and ground state.", "The gap of a halide in r²SCAN+rVV10 is typically 25 to 35% too narrow, by our tests.", "With spin–orbit coupling a gap in r²SCAN+rVV10 is usually too narrow, so it needn't be nearer the real one than the gap without."], "caution": "Some of these results are doubtful; see the notes after them.", "values": {"r²SCAN_gap_without_the_coupling_eV": 4.41, "r²SCAN_gap_with_the_coupling_eV": 4.11, "valence_top_at": "Γ", "conduction_bottom_at": "Γ", "valence_spin_splitting_meV": 0, "valence_spin_splitting_coefficient_α_eV_Å": 0, "conduction_spin_splitting_meV": 0, "conduction_spin_splitting_coefficient_α_eV_Å": 0}, "structure": {"cell": {"a": 5.525, "c": 18.144}, "sites": [["K", "4e", 0, 0, 0.3672], ["Sr", "2a", 0, 0, 0], ["I", "4e", 0, 0, 0.1768], ["Cl", "4c", 0, 0.5, 0]], "relaxed_in": "r²SCAN+rVV10", "starting_structure": "a calculated one from the Alexandria database"}, "ground_state": {"method": "r²SCAN+rVV10", "program": "dft", "energy_above_hull_meV_per_atom": 95, "magnetic_order": "none"}, "notes_on_the_results": {"notes": ["Without the coupling, the valence edge at Γ has three levels within 250 meV. With it, the second pair of levels there lies 166 meV lower than the first, and the third 560 meV lower. The closest fit to one threefold level has a split-off energy of 425 meV. That doesn't count as a value, since without the coupling another level lies only 277 meV beyond them, and may be among those pairs.", "Without the coupling, the conduction edge isn't a threefold level that lies clear of the other bands, so it gets no split-off energy."]}, "run_times": {"this_property": ["r²SCAN single point, 2 runs (7 atoms): 6 s (32 k-points) and 11 s (147 k-points) on 4 vCPUs (Intel Xeon).", "r²SCAN single point with band energies, 2 runs (7 atoms, 32 k-points): 6 s (bands at 3 k-points) and 17 s (bands at 49 k-points) on 4 vCPUs (Intel Xeon).", "r²SCAN+SOC single point with band energies (7 atoms, 32 k-points, with a search for the band edges over many further k-points): 14 s on 16 vCPUs (Intel Xeon).", "Together these used 6.4 vCPU-minutes."]}}